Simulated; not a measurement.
{"formula": "Sr3Ni2P3", "space_group": "Cmcm", "property": "optical response and colour of a metal", "method": {"name": "r²SCAN", "program": "dft", "known_error": "In our tests on 21 metals, its reflectance near 633 nm missed the measured one by 4 percentage points in the median, but by 19 to 28 in copper, TiN and AuAl₂, and in an earlier test by 38 in VN."}, "notes": ["The spectrum is that of independent particles, without local fields or spin–orbit coupling. The free electrons' damping isn't calculated, but taken as 0.1 eV. The transitions between bands are smeared by 0.1 eV, and their lifetimes, which would smooth peaks and dips, are left out.", "A reflectance is a flat surface's at normal incidence, and the colour is that of its mirror reflection in daylight. They and ε are means over polarisations. The film is free-standing and has that mean ε, and the sunlight is AM1.5G. The sphere is far smaller than the wavelength, and a value for a range is a mean over photon energy. The dip is the lowest clear local minimum from 390 to 750 nm, and its place is only rough.", "The lowest plasmon is taken as the first energy at which ε₁ rises through zero with an ε₂ under 2, or under 5 if that zero is sharp. The strongest peak of energy loss can lie far higher. Over 8 eV ε₁ often grazes zero, so the plasmon can be many eV wide, and another zero could have counted. Its energy hasn't been tested against measurement."], "structure": {"cell": {"a": 4.025, "b": 10.996, "c": 15.175}, "sites": [["Sr", "4c", 0, 0.0376, 0.25], ["Sr", "8f", 0, 0.3431, 0.0932], ["Ni", "8f", 0, 0.3735, 0.6192], ["P", "4c", 0, 0.7406, 0.25], ["P", "8f", 0, 0.0709, 0.0573]], "relaxed_in": "r²SCAN", "starting_structure": "a calculated one from the Alexandria database"}, "values": {"unscreened_plasma_energy_of_free_electrons_eV": 1.94, "least_unscreened_plasma_energy_over_polarisations_eV": 0.76, "polarisation_of_plasmon_and_onset": "along a", "lowest_plasmon_eV": 14.01, "interband_onset_eV": null, "reflectance_percent": {"450 nm": 34, "550 nm": 38, "633 nm": 39, "650 nm": 40}, "permittivity_at_633_nm": {"ε1": 5.7, "ε2": 11}, "dip_in_reflectance": {"wavelength_nm": 560, "reflectance_percent": 37}, "interband_ε2": {"0.5 eV": 9.0, "0.75 eV": 13, "1 eV": 9.7, "1.25 eV": 13, "1.5 eV": 11, "2 eV": 11, "3 eV": 7.1, "5 eV": 6.5}, "colour_CIELAB": {"L*": 69, "a*": -4, "b*": 5, "C*": 6}, "sunlight_absorbed_by_an_opaque_piece_percent": 61, "daylight_through_a_10_nm_film_percent": 37, "width_of_hyperbolic_range_eV": 0.3, "absorption_of_a_small_sphere_in_water_um2_per_um3": {"400 to 700 nm": 18, "700 to 1350 nm": 5.9}, "mean_interband_ε2_from_800_to_2500_nm": 12}, "ground_state": {"method": "r²SCAN", "program": "dft", "energy_above_hull_meV_per_atom": 129, "magnetic_order": "none"}, "notes_on_the_results": {"notes": ["The free electrons' plasma energy is 1.94 eV (3.1 along a, 0.8 along b and 1.0 along c). The plasmon is given for light polarised along a, where the crystal conducts best. That polarisation's ε₁ first rises through zero at 0.83 eV, but with an ε₂ of 8.1 that is too damped to count as a plasmon. The lowest zero that is sharp, or has little loss, is the plasmon at 14.01 eV.", "Up to 8 eV, the mean ε₂ of the transitions between bands has local peaks of 13 at 0.7 eV, 13 at 1.3 eV and 13 at 2.4 eV. For light polarised along a, the ε₂ of the transitions between bands is already over 1 at 0.3 eV, the lowest energy that is looked at, so no onset is given. A clear window, in which it stays under 1 just above the plasmon, is looked for only where the plasmon lies under 5 eV.", "At 633 nm, depending on the polarisation, it reflects 42% along a, 37% along b and 39% along c, a contrast of 5 points.", "The absorption of a small sphere of it in water has no strong, clear peak between 0.5 and 5 eV, but rises to 43 μm² per μm³ by 5 eV. The sphere's plasmon needs ε₁ near −3.5 and a small ε₂.", "From 0.3 eV, the lowest energy that is looked at, to 0.60 eV the crystal is hyperbolic: ε₁ is negative for one polarisation and positive for another, and in both larger in size than ε₂. The loss matters least at 0.40 eV, where ε is −44 + 25i along a, 13 + 2.5i along b and 29 + 11i along c. Its upper end is set by the negative ε₁, and just beyond it ε is −12 + 12i along a."]}, "run_times": {"this_property": ["r²SCAN single point with independent-particle optics (16 atoms, 192 k-points, 228 bands, k·p interpolation between the k-points): 87 s on 16 vCPUs (AMD EPYC)."]}}